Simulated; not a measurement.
{"formula": "Hg2ZnTe3", "space_group": "Cc", "property": "point defect", "of": {"defect": "La on Hg's site", "site": ["Hg", "4a", 0, 0.0847, 0]}, "method": {"name": "HSE06 supercell at one k-point, with the atoms held where r²SCAN+rVV10 left them after a search in PBEsol, and corrected for its size", "program": "VASP 6.6.1, with our DFT code for the band gap and the permittivities, and pydefect 0.10.1 for the correction", "known_error": "Twenty donors' levels were 0.13 eV from measured ones on average, but the eight deeper than 0.1 eV were 0.3 off and the worst 1.2."}, "notes": ["Charges from +1 to −1 were calculated, in a supercell of 48 atoms whose images lie 11.9 Å apart. There, at one mean-value k-point, away from Γ, VASP relaxed 13 defect structures with PBEsol, and then, with r²SCAN+rVV10, the best at each charge that the defect held. A relaxation stops, often at its first step in the second functional, once it is predicted to gain under 4 meV more in the first or 8 meV in the second, and that gain is counted. One that runs out of steps may have up to 50 meV left. The size correction (after Kumagai and Oba) uses a static permittivity of 16.3 to 16.6 by axis, from our DFT code's perturbation theory with r²SCAN. That functional gives this crystal a direct gap of only 0.23 eV, so the permittivity is a rough one, from a coarse k-mesh that avoids the points of high symmetry. Of two sites it is on the one that is lowest at a charge of +1, by 0.03 eV in PBEsol. Its other charges were started only there, and on another site its levels may differ.", "VASP then ran HSE06 on two of the defect's structures and on the perfect cell, with the atoms held. Those are the states that were stable in r²SCAN or might become so, with any other spin that lay lowest in PBEsol but that neither of the two could hold, and the hybrid hasn't tested any other charge. The valence-band top is the perfect cell's highest level, moved by r²SCAN's step from its k-point to the true top, and the gap of 0.7 eV is HSE06's by our DFT code. Spin–orbit coupling is left out, and may narrow that gap by up to a few tenths of an eV.", "Where La has a partly filled d or f shell, its levels are less sure, since its structures and spins come from semilocal functionals, and a hybrid too can misplace such a shell.", "A shallow level's depth isn't the hybrid's own, since the model takes its mass and permittivity from the study in r²SCAN.", "The remaining notes are on the crystal's structure and ground state.", "With spin–orbit coupling a gap in r²SCAN+rVV10 is usually too narrow, so it needn't be nearer the real one than the gap without."], "caution": "Some of these results are doubtful; see the notes after them.", "values": {"host_band_gap_eV": 0.66, "stable_charges": [1, 0], "transition_levels": [{"charges": "+1/0", "above_valence_band_eV": 0.66, "below_conduction_band_eV": 0.0, "kind": "shallow donor"}]}, "structure": {"cell": {"a": 7.79, "b": 13.539, "c": 7.785, "beta": 109.25}, "sites": [["Hg", "4a", 0, 0.0847, 0], ["Hg", "4a", 0.0037, 0.2551, 0.4996], ["Zn", "4a", 0.0009, 0.42, 0.9984], ["Te", "4a", 0.1163, 0.4261, 0.3588], ["Te", "4a", 0.1212, 0.2603, 0.8824], ["Te", "4a", 0.1428, 0.0846, 0.3833]], "relaxed_in": "r²SCAN+rVV10", "starting_structure": "a calculated one from the Alexandria database"}, "ground_state": {"method": "r²SCAN+rVV10", "program": "our DFT code", "energy_above_hull_meV_per_atom": 5, "magnetic_order": "none"}, "notes_on_the_results": {"notes": ["As the Fermi level rises through the gap, the defect's charge goes from +1 to 0. (+1/0) is shallow: no deeper state of its electron was found, and a hydrogen-like model with a calculated band mass of 0.057 free-electron masses binds it by under 0.01 eV. No negative state was found to be stable in the gap.", "Counting from the valence-band top, the study from r²SCAN+rVV10's energies, in the same gap, has (+1/0) shallow, under 0.01 eV from the conduction-band bottom by a hydrogen-like model.", "At a charge of +1, it has 6 Te at 3.10 to 3.52 Å, 1 Zn at 3.32 Å and 2 Hg at 3.35 Å, where Hg had 4 Te at 2.82 Å (of which 1 Te is now 4.42 Å away), and lies 2.2 Å off the site.", "At a charge of +1 it has moved so far that it is really an interstitial beside a vacancy. With so narrow a gap in r²SCAN the bands are far from parabolic, so the band mass is rough, and so is a shallow level's depth. Only the nearest neighbours are listed, so longer bonds may be left out.", "The remaining notes are on the crystal's structure and ground state.", "In r²SCAN+rVV10, a gap as narrow as this crystal's is often half the real one, or less."]}, "run_times": {"this_property": ["Our DFT code, r²SCAN single point, 2 runs (12 atoms): 32 s (3×3×3 k-mesh) and 72 s (108 k-points) on 4 vCPUs (Intel Xeon).", "Our DFT code, r²SCAN single point with band energies, 4 runs (12 atoms): from 21 s (60 k-points, bands at 4 k-points) to 75 s (4×4×4 k-mesh, bands at 94 k-points) on 4 vCPUs, summing to 2.6 min.", "Our DFT code, HSE06 single point (12 atoms, 36 k-points): 1.7 min on 16 vCPUs (AMD EPYC).", "Our DFT code, HSE06 single point with band energies (12 atoms, 36 k-points, bands at 5 k-points): 4.6 min on 16 vCPUs (Intel Xeon).", "Our DFT code, r²SCAN DFPT permittivity and Born charges with their ground state (12 atoms, 3×3×3 k-mesh): 14 min on 4 vCPUs (AMD EPYC 9R45).", "Our DFT code, r²SCAN DFPT Γ-point phonons with their ground state (12 atoms, 3×3×3 k-mesh): 3.7 min on one H100 GPU.", "pydefect, finite-size charge corrections, 16 runs: 2 to 4 s each on 4 vCPUs, summing to 50 s.", "Its runs, timed or not, include those on the perfect crystal, and the semilocal search for the defect's structures."]}}